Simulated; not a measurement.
{"formula": "In2AlP3", "space_group": "I-4m2", "property": "second-order optical susceptibility", "method": {"name": "r²SCAN perturbation theory to third order, for the electrons at low frequency with the ions held", "program": "The DFT code, with our own scripts for the figures over directions", "known_error": "In our tests on 17 crystals with gaps over 1.5 eV in r²SCAN, a main entry was typically 15% from the one measured with infrared light and at worst 3 times it, in NaNO₂, and small entries were far rougher."}, "notes": ["The response has local fields but no excitons, and keeps r²SCAN's own gap, which is about 1.8 eV on its k-mesh, though a mesh can miss the band edges.", "d is half of χ⁽²⁾, in Voigt's notation with x, y and z along a, b and c. Symmetry, and Kleinman's at low frequency, gives the entries that aren't listed, and all change sign in the inverted crystal.", "A powder's d is Kurtz and Perry's root mean square over orientations, which ignores phase matching. The largest d is a size, without its sign.", "The remaining notes are on the crystal's structure and ground state.", "The gap in r²SCAN is typically 20 to 30% too narrow, by our tests."], "values": {"powder_d_pm_per_V": 35.3, "largest_d_with_pump_and_harmonic_polarised_alike_pm_per_V": 48.2, "light_polarised_for_that_d": "at θ = 55° from z and φ = 0° from x", "d_pm_per_V": {"d31": 41.7}, "refractive_indices_for_light_polarised": {"across c": 2.951, "along c": 2.961}, "miller_ratio_pm_per_V": 0.076}, "structure": {"cell": {"a": 4.067, "c": 17.308}, "sites": [["In", "4e", 0, 0, 0.3377], ["Al", "2a", 0, 0, 0], ["P", "2c", 0, 0.5, 0.25], ["P", "4f", 0, 0.5, 0.5737]], "relaxed_in": "r²SCAN", "starting_structure": "a calculated one, made by putting other elements into a structure from the Materials Project or the Crystallography Open Database and relaxing it with the learned potential PET-OMat"}, "ground_state": {"method": "r²SCAN", "program": "dft", "energy_above_hull_meV_per_atom": 15, "magnetic_order": "none"}, "notes_on_the_results": {"notes": ["Miller's ratio is the powder's d over the cube of the mean linear susceptibility. The run bounds its own numerical error at 0.03 pm/V in an entry of d."]}, "run_times": {"this_property": ["r²SCAN DFPT Raman tensors and χ⁽²⁾ with their ground state (6 atoms, 64 k-points, 512-point k-mesh for the density and further k-points of its own for the field's response): 2.8 min on 16 vCPUs (AMD EPYC)."]}}